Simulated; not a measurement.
{"formula": "AlN", "crystal": "AlN", "space_group": "P6_3mc", "property": "how much a point defect lowers the lattice thermal conductivity", "of": {"defect": "Cl between the atoms", "charge": 1, "unpaired_electrons": 0, "masses_amu": {"Cl": 35.4}, "1e20_per_cm3_as_percent_of_the_atoms": 0.1}, "series": ["Defects between the atoms in AlN, at a charge of +1, as scatterers of heat", "Cl between the atoms in AlN, at each charge, as a scatterer of heat", "Cl between the atoms in different crystals, at a charge of +1, as a scatterer of heat"], "method": {"programs": "VASP 6.6.1 for the forces, phono3py 4.13 for three-phonon scattering and the Boltzmann equation, FourPhonon 1.3 for four-phonon scattering, and our own scripts for the sum over the three lowest branches, isotope scattering (by Tamura's formula), relaxations, force constants and T-matrix", "steps": ["The defect's spin and starting structure were taken from a separate search of ours in VASP, among several structures. By that search's energies in r²SCAN, set against HSE06's band edges, this is its stable charge for Fermi levels from 1.35 to 3.18 eV above the valence-band top, in a gap of 5.6 eV.", "It was relaxed in r²SCAN in supercells of 72 and 192 sites, and from r²SCAN's structure in HSE06 and in PBEsol in 72, each at that method's own lattice constants, in a uniform background charge. Since one k-point can distort a defect in the small supercell, r²SCAN relaxed it there with 3 symmetric ones, and the force that one alone then leaves was taken out of the other two methods' relaxations. Its distances and stretching constants are given for the large supercell in r²SCAN, and for the small one in the other two.", "In each of those, force constants were calculated for the guest and its first neighbours, and for any far-moved or spin-bearing atoms and their neighbours, by moves of ±0.02 Å, with symmetry used for equivalent atoms. In r²SCAN's small supercell that was done for the nearest 18 atoms, out to about the second neighbours, and every method takes the outer ones' part from there. HSE06 and PBEsol take the change from the small supercell to the large one from r²SCAN. Further out, to about 9 Å, the change in the force constants comes from the defect's strain and the pure crystal's third-order constants.", "Each phonon's rate of scattering is the T-matrix's, which holds to all orders for one defect in an endless crystal (after Mingo and others, 2010). It's averaged over the defect's orientations, multiplied by the concentration, and added to the phonon's other rates. A rate that is given for a frequency is a weighted mean over the phonons within about 12% of it, each scaled to it as the fourth power (or within about 20% and as the square, for the pure crystal's). So near a sharp resonance it can be far from the rate at that very frequency. Mass and bonds interfere, so their separate parts don't add up to the whole. A resonance here is a frequency at which one scattering channel's phase shift rises through an odd multiple of π/2, where that channel scatters as strongly as it can. It may be sharp or very broad, and is counted only if the shift goes on by at least 0.1π before it falls back. The shifts are found with the crystal's spectrum smoothed over about 0.2% of its highest frequency, so a resonance that needs a sharper feature of that spectrum, such as a flat band's edge, isn't counted. In 200 tests on coarser grids of frequencies and wavevectors, 96% gave the same result within 3%. In the others the lowest resonance moved by up to 60%, or was found on only one grid.", "The pure crystal was relaxed in each method, at 0 K and with no thermal expansion. HSE06's was relaxed in r²SCAN with the hybrid's change in the forces and stress added, as found in a supercell of 72 atoms.", "Its harmonic force constants come from moving each atom by ±0.02 Å, in r²SCAN in a supercell of 192 atoms. HSE06's and PBEsol's are those, plus the method's own difference from r²SCAN in 72 atoms. Each supercell has one k-point, away from Γ, and a cutoff of 420 eV. The dipoles' long-range part has VASP's Born charges in PBEsol, and the electronic permittivity in r²SCAN from our DFT code. It's multiplied by 1.01 in HSE06 and 0.92 in PBEsol, as fitted to their distant force constants.", "Its third- and fourth-order constants were fitted to the forces in small, randomly shaken supercells, in r²SCAN and in PBEsol. HSE06 has no fit of its own. It takes r²SCAN's, with the third order multiplied by 0.99, the ratio of the two methods' cubic forces in one shaken supercell.", "The conductivity is the lattice's alone, with three-phonon, four-phonon and natural isotope scattering, and is a mean over directions unless one is named. Relaxation times were summed over a mesh of 10,625 wavevectors, except in the three lowest branches, which our own script summed over 6,000 distinct ones that crowd towards Γ. There the three- and four-phonon rates are interpolated, with the three-phonon ones near Γ calculated on meshes two and four times as fine. For longer waves than were calculated, both are taken to fall as the square of the frequency. What the full solution of the Boltzmann equation adds to the relaxation times' result was taken from a mesh of 2,025 wavevectors, and the tunnelling between branches was added."], "known_error": "This method missed our pass mark against measurements at 300 K. For 11 impurities that give few free carriers, r²SCAN's added thermal resistivity is typically off by a factor of 1.6, either way, where the mark was 1.5. The worst three are off by 2.5 to 3, and the conductivity itself typically by 22%. Of 21 pairs of their samples that differ clearly, 15 are in the right order. A twelfth impurity gave no result. No interstitial is in that check. It's much worse for dopants that give free carriers. For five in Si, 3C-SiC and GaN, the measured added resistivity is typically four times r²SCAN's, and can be far more, probably because the carriers' own scattering is left out. So these values aren't those of a crystal with that many free carriers. The change in the force constants is cut off beyond the nearest atoms, in every method alike. Against r²SCAN's own forces for a frozen sound wave, on ten dopants, that put the bonds' part of the scattering off by about 10% in the middle of the acoustic band, and by a typical factor of 1.5 (2.7 at worst) at the lowest frequencies tested, either way. Against published calculations of 12 defects, r²SCAN's added resistivity is within 40% for nine. For three shallow dopants it's about two to four times smaller than theirs, which we haven't explained."}, "results": {"r²SCAN": {"mean_conductivity_at_300_K_without_free_carriers_W_per_m_K": {"pure": 339, "1e17 per cm³": 338, "1e18 per cm³": 329, "1e19 per cm³": 270, "1e20 per cm³": 132, "1e21 per cm³": 42.6}, "defects_per_cm3_that_lower_it_by": {"a tenth": 3.9e+18, "half": 5.4e+19}, "with_1e20_defects_per_cm3": {"fall_at_300_K_percent": 61, "added_thermal_resistivity_at_300_K_m_K_per_kW": 4.6, "conductivity_at_300_K_with_part_of_the_scattering_W_per_m_K": {"the change of the bonds alone, as if the guest had no mass": 153}, "other_conductivities_W_per_m_K": {"across c, at 300 K": {"pure": 347, "with_defects": 134}, "along c, at 300 K": {"pure": 324, "with_defects": 128}, "at 200 K": {"pure": 724, "with_defects": 186}, "at 400 K": {"pure": 219, "with_defects": 105}, "at 600 K": {"pure": 129, "with_defects": 76.5}, "with boundaries that limit free paths to 20 nm, at 300 K": {"pure": 36.8, "with_defects": 26.3}, "with boundaries that limit free paths to 100 nm, at 300 K": {"pure": 103, "with_defects": 50.7}, "with boundaries that limit free paths to 1000 nm, at 300 K": {"pure": 227, "with_defects": 81.8}}, "below_which_half_of_the_heat_is_carried_by_relaxation_times_at_300_K": {"frequency_THz": {"pure": 5.4}, "free_path_nm": {"pure": 280}}, "mean_scattering_rates_of_phonons_at_300_K_per_ns": {"2 THz": {"by_the_defects": 1.1, "by_their_bonds_alone": 0.81, "in_the_pure_crystal": 3.2}, "3 THz": {"by_the_defects": 8.9, "by_their_bonds_alone": 5.7, "in_the_pure_crystal": 7.0}, "4 THz": {"by_the_defects": 100, "by_their_bonds_alone": 26, "in_the_pure_crystal": 13}, "6 THz": {"by_the_defects": 150, "by_their_bonds_alone": 100, "in_the_pure_crystal": 32}, "8 THz": {"by_the_defects": 140, "by_their_bonds_alone": 130, "in_the_pure_crystal": 63}, "12 THz": {"by_the_defects": 150, "by_their_bonds_alone": 160, "in_the_pure_crystal": 150}}}, "lowest_resonance": {"frequency_THz": 4.3}, "the_guest's_neighbours": [{"to": "1 N", "distance_Å": 1.68, "stretching_constant_eV_per_Å2": 20.2}, {"to": "1 Al", "distance_Å": 2.13, "stretching_constant_eV_per_Å2": 11.9}, {"to": "1 Al", "distance_Å": 2.2, "stretching_constant_eV_per_Å2": 8.3}, {"to": "1 N", "distance_Å": 2.25, "stretching_constant_eV_per_Å2": 4.7}], "principal_stiffnesses_against_moving_that_atom_alone_eV_per_Å2": {"Cl": [4.6, 19.2, 38.6]}}, "HSE06": {"mean_conductivity_at_300_K_without_free_carriers_W_per_m_K": {"pure": 334, "1e17 per cm³": 333, "1e18 per cm³": 323, "1e19 per cm³": 262, "1e20 per cm³": 125, "1e21 per cm³": 38.7}, "defects_per_cm3_that_lower_it_by": {"a tenth": 3.5e+18, "half": 5e+19}, "with_1e20_defects_per_cm3": {"fall_at_300_K_percent": 63, "added_thermal_resistivity_at_300_K_m_K_per_kW": 5.0, "conductivity_at_300_K_with_part_of_the_scattering_W_per_m_K": {"the change of the bonds alone, as if the guest had no mass": 141}, "other_conductivities_W_per_m_K": {"across c, at 300 K": {"pure": 342, "with_defects": 127}, "along c, at 300 K": {"pure": 320, "with_defects": 121}, "at 200 K": {"pure": 712, "with_defects": 171}, "at 400 K": {"pure": 216, "with_defects": 101}, "at 600 K": {"pure": 127, "with_defects": 73.8}, "with boundaries that limit free paths to 20 nm, at 300 K": {"pure": 36.8, "with_defects": 26.2}, "with boundaries that limit free paths to 100 nm, at 300 K": {"pure": 102, "with_defects": 50.1}, "with boundaries that limit free paths to 1000 nm, at 300 K": {"pure": 224, "with_defects": 78.7}}, "below_which_half_of_the_heat_is_carried_by_relaxation_times_at_300_K": {"frequency_THz": {"pure": 5.3}, "free_path_nm": {"pure": 280}}, "mean_scattering_rates_of_phonons_at_300_K_per_ns": {"2 THz": {"by_the_defects": 1.6, "by_their_bonds_alone": 1.3, "in_the_pure_crystal": 3.3}, "3 THz": {"by_the_defects": 14, "by_their_bonds_alone": 9.4, "in_the_pure_crystal": 7.1}, "4 THz": {"by_the_defects": 160, "by_their_bonds_alone": 47, "in_the_pure_crystal": 14}, "6 THz": {"by_the_defects": 140, "by_their_bonds_alone": 110, "in_the_pure_crystal": 32}, "8 THz": {"by_the_defects": 140, "by_their_bonds_alone": 140, "in_the_pure_crystal": 65}, "12 THz": {"by_the_defects": 150, "by_their_bonds_alone": 160, "in_the_pure_crystal": 150}}}, "lowest_resonance": {"frequency_THz": 4.2}, "the_guest's_neighbours": [{"to": "1 N", "distance_Å": 1.67, "stretching_constant_eV_per_Å2": 22.6}, {"to": "1 Al", "distance_Å": 2.14, "stretching_constant_eV_per_Å2": 11.4}, {"to": "1 Al", "distance_Å": 2.2, "stretching_constant_eV_per_Å2": 8.2}, {"to": "1 N", "distance_Å": 2.25, "stretching_constant_eV_per_Å2": 4.2}], "principal_stiffnesses_against_moving_that_atom_alone_eV_per_Å2": {"Cl": [4.5, 20.2, 41.4]}}, "PBEsol": {"mean_conductivity_at_300_K_without_free_carriers_W_per_m_K": {"pure": 308, "1e17 per cm³": 307, "1e18 per cm³": 299, "1e19 per cm³": 247, "1e20 per cm³": 122, "1e21 per cm³": 40.0}, "defects_per_cm3_that_lower_it_by": {"a tenth": 4e+18, "half": 5.6e+19}, "with_1e20_defects_per_cm3": {"fall_at_300_K_percent": 61, "added_thermal_resistivity_at_300_K_m_K_per_kW": 5.0, "conductivity_at_300_K_with_part_of_the_scattering_W_per_m_K": {"the change of the bonds alone, as if the guest had no mass": 145}, "other_conductivities_W_per_m_K": {"across c, at 300 K": {"pure": 314, "with_defects": 123}, "along c, at 300 K": {"pure": 297, "with_defects": 120}, "at 200 K": {"pure": 644, "with_defects": 169}, "at 400 K": {"pure": 201, "with_defects": 97.3}, "at 600 K": {"pure": 118, "with_defects": 70.8}, "with boundaries that limit free paths to 20 nm, at 300 K": {"pure": 35.5, "with_defects": 25.4}, "with boundaries that limit free paths to 100 nm, at 300 K": {"pure": 97.6, "with_defects": 48.5}, "with boundaries that limit free paths to 1000 nm, at 300 K": {"pure": 211, "with_defects": 77.7}}, "below_which_half_of_the_heat_is_carried_by_relaxation_times_at_300_K": {"frequency_THz": {"pure": 5.2}, "free_path_nm": {"pure": 260}}, "mean_scattering_rates_of_phonons_at_300_K_per_ns": {"2 THz": {"by_the_defects": 1.1, "by_their_bonds_alone": 0.75, "in_the_pure_crystal": 3.7}, "3 THz": {"by_the_defects": 9.9, "by_their_bonds_alone": 5.2, "in_the_pure_crystal": 7.8}, "4 THz": {"by_the_defects": 150, "by_their_bonds_alone": 23, "in_the_pure_crystal": 15}, "6 THz": {"by_the_defects": 140, "by_their_bonds_alone": 110, "in_the_pure_crystal": 36}, "8 THz": {"by_the_defects": 150, "by_their_bonds_alone": 140, "in_the_pure_crystal": 70}, "12 THz": {"by_the_defects": 140, "by_their_bonds_alone": 160, "in_the_pure_crystal": 180}}}, "lowest_resonance": {"frequency_THz": 3.9}, "the_guest's_neighbours": [{"to": "1 N", "distance_Å": 1.71, "stretching_constant_eV_per_Å2": 16.7}, {"to": "1 Al", "distance_Å": 2.14, "stretching_constant_eV_per_Å2": 11.2}, {"to": "1 Al", "distance_Å": 2.22, "stretching_constant_eV_per_Å2": 8.0}, {"to": "1 N", "distance_Å": 2.23, "stretching_constant_eV_per_Å2": 4.0}], "principal_stiffnesses_against_moving_that_atom_alone_eV_per_Å2": {"Cl": [4.1, 18.0, 35.9]}}}, "agreement": "At 300 K, 1e20 of these defects per cm³ lower the mean conductivity by 61% in r²SCAN, 63% in HSE06 and 61% in PBEsol. So the methods agree closely on the added resistivity, whose largest value is 1.09 times the smallest. The lowest resonance is at 4.3 THz in r²SCAN, 4.2 THz in HSE06 and 3.9 THz in PBEsol.", "structure": {"host": {"cell_in_Å": {"r²SCAN": {"a": 3.105, "c": 4.976}, "HSE06": {"a": 3.104, "c": 4.975}, "PBEsol": {"a": 3.113, "c": 4.982}}, "sites_in_r²SCAN": [["Al", "2b", 0.3333, 0.6667, 0.0017], ["N", "2b", 0.3333, 0.6667, 0.3833]], "starting_structure": "a measured one from the Crystallography Open Database"}, "the_guest's_place_in_r²SCAN_as_fractions_of_the_cell": [0.44, 0.561, 0.207], "nearby_atoms_in_r²SCAN_in_Å_from_the_guest_with_x_along_a_and_y_in_the_plane_of_a_and_b": [["Cl", 0.0, 0.0, 0.0], ["N", -0.6, 0.34, 1.53], ["Al", -0.56, 0.32, -2.03], ["Al", 1.22, -0.71, 1.69], ["N", 1.13, -0.66, -1.83], ["Al", -0.52, 2.21, 1.64], ["Al", -2.18, -0.66, 1.64], ["N", 1.09, -2.42, 0.91], ["N", 2.64, 0.26, 0.91], ["Al", 1.07, -2.41, -1.04], ["Al", 2.62, 0.27, -1.04], ["N", -0.52, 2.16, -1.8], ["N", -2.13, -0.63, -1.79], ["N", 1.03, 2.94, 0.88], ["N", -2.04, -2.37, 0.88], ["Al", 1.03, 2.96, -1.04], ["Al", -2.05, -2.37, -1.04]]}, "notes": {"on all the methods": ["These values are for this defect alone, spread at random, with no clusters or precipitates. The higher concentrations may be far more than the crystal can dissolve.", "A charged defect comes with free carriers or with other defects that balance its charge, and their own scattering is left out, as is any heat that carriers conduct. For a shallow dopant, the free carriers can scatter more than the dopant does.", "The charge's pull on the ions is included only within the supercell. In 16 tests in r²SCAN, carrying it on to 11 Å by Coulomb's law typically raised the added resistivity by about 10% (from −4 to +21%), so it's probably a little low here, unless other charges screen that pull. The rates at the lowest frequencies typically rose by half, and at most nearly threefold, while some others fell. In 56 more tests it moved the lowest resonance by over 10% in about a tenth, and at most by a factor of two.", "Spin–orbit coupling is left out.", "In r²SCAN, the added resistivity at 1e20 per cm³ changes by 2% without the finest mesh of wavevectors, by relaxation times, and by 0.14% if the second neighbours' own force constants come from the strain alone.", "The pure crystal's own force constants and scattering rates were calculated once beforehand, in 203 core-hours, which the runs below leave out.", "VASP prints its BRMIX warning once in a charged cell's first, rough run, since that starts from neutral atoms' density. That one is harmless."]}, "run_times": ["r²SCAN relaxation in VASP, 2 runs (73 to 193 atoms): 585 to 1,288 s each on 32 vCPUs (AMD EPYC).", "r²SCAN relaxation in VASP (73 atoms): 73 s on 16 vCPUs (AMD EPYC).", "r²SCAN force constants in VASP (73 atoms): 2,397 s on 16 vCPUs (AMD EPYC).", "the change in the force constants, and the supercell's stability, 4 runs: 1 to 2 s each on 4 vCPUs (AMD EPYC, Intel Xeon).", "r²SCAN force constants in VASP, 4 runs (193 atoms): 1,671 to 2,120 s each on 32 vCPUs (AMD EPYC, Intel Xeon).", "the T-matrix, and the Boltzmann equation in phono3py, 3 runs: 217 to 350 s each on 16 vCPUs (AMD EPYC, Intel Xeon).", "the scattering's phase shifts, for any resonances, 3 runs: 59 to 73 s each on 16 vCPUs (AMD EPYC, Intel Xeon).", "HSE06 relaxation in VASP (73 atoms): 490 s on 16 vCPUs (AMD EPYC).", "HSE06 force constants in VASP, 2 runs (73 atoms): 1,425 to 2,340 s each on 16 vCPUs (AMD EPYC).", "PBEsol relaxation in VASP (73 atoms): 119 s on 16 vCPUs (Intel Xeon).", "PBEsol force constants in VASP (73 atoms): 715 s on 16 vCPUs (AMD EPYC)."]}